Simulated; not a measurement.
{"material": "Si₀.₅Ge₀.₅/Si₀.₇₈₁₂₅Ge₀.₂₁₈₇₅ on Si₀.₅Ge₀.₅(001)", "family": "junctions of silicon, germanium and tin", "design": {"substrate": "Si0.5Ge0.5", "face": "001", "first": "Si0.5Ge0.5", "second": "Si0.78125Ge0.21875"}, "junction": "Si₀.₅Ge₀.₅/Si₀.₇₈₁₂₅Ge₀.₂₁₈₇₅ on Si₀.₅Ge₀.₅(001)", "substrate": "Si0.5Ge0.5", "face": "001", "method": "VASP. Each layer is strained to the substrate's lattice and relaxed in r²SCAN+rVV10. Its band edges are HSE06's, plus the shift that spin–orbit coupling gives the valence edge in r²SCAN. A superlattice of the two, relaxed in r²SCAN, lines them up. An alloy's conduction edge is the centre of its lowest unfolded valley. Its valence edge comes from the centre of its cell's three top levels, split again by the standard three-band formula, with its parents' calculated splitting under this strain and the cell's own strength of spin–orbit coupling.", "check_against_measurements": {"summary": "Against 19 measured junctions on (001), the barrier for holes missed by 0.10 eV on average, which passed narrowly. Most were measured by only one laboratory each, 17 have pure silicon as one side, and only three differ in tin, by up to 10%. The four barriers for electrons all join silicon to alloys with at most 35% germanium, so those in germanium-rich or tin alloys are unchecked, as are junctions of germanium with its tin alloys, the (110) face and the gaps.", "properties": {"barrier for holes": {"bar": "met", "least_change_taken_as_resolved": "0.2 eV"}, "barrier for electrons": {"bar": "missed, with only four measured junctions against the six needed, though those were 0.05 eV off on average", "least_change_taken_as_resolved": "0.2 eV"}}}, "limits": "The atoms are at rest and the interfaces abrupt. Each layer is taken as coherent and uniform, whether or not it could be grown so. This method's gaps are mostly too small, by up to about 0.3 eV in cubic III–V compounds, 0.5 in cubic II–VI ones and 0.9 in ZnO, so it can close a narrow gap that is really open. Against the centre of the top levels in cells of 256 atoms, in r²SCAN without spin–orbit coupling, an alloy's valence edge was mostly within 0.04 eV, but up to 0.12 too low in alloys of very unlike anions, whose highest, partly localised level lay up to 0.18 above it. The small cell also mixes the valleys, so the conduction edge can lie 0.3 eV above the cell's lowest level, and is then uncertain by about 0.1.", "definition": "A barrier is the step in energy that a carrier meets in passing from the first layer into the second, as the mean of the superlattice's two interfaces. For electrons it is the second layer's conduction edge less the first's, and for holes the first layer's valence edge less the second's.", "barriers_eV": {"HSE06": {"electrons": -0.259, "holes": 0.116}, "HSE06 with spin–orbit coupling": {"electrons": -0.259, "holes": 0.162}}, "alignment_as_calculated": "of type II, with electrons in the second layer and holes in the first, whose edges lie 0.71 eV apart, though its smaller barrier is near enough to zero for the method's error to change the type", "first_layer": {"material": "Si0.5Ge0.5", "cell": "one special quasirandom structure of 32 atoms", "unstrained_a_by_Vegards_law_A": 5.541, "mean_strain_in_plane_percent": 0.0, "strain_along_growth_axis_percent": -0.26, "mean_tensile_stress_in_plane_GPa": 0.2, "mean_bond_lengths_A": {"Ge–Ge": 2.439, "Si–Ge": 2.396, "Si–Si": 2.359}, "band_gap_eV": {"HSE06": 1.027, "HSE06 with spin–orbit coupling": 0.968}, "HSE06_valleys_above_conduction_edge_eV": {"Δ": [0.06, 0.06, 0.0], "X": [0.2, 0.2, 0.13], "L": [0.46, 0.46, 0.46, 0.46], "Γ": [1.49]}, "splitting_of_top_two_valence_bands_from_its_parents_under_this_strain_eV": 0.0, "small_cells_own_highest_level_above_the_valence_edge_eV": 0.003, "structure_before_relaxing": {"cell_A": [[7.836, 0.0, 0.0], [0.0, 7.836, 0.0], [0.0, 0.0, 11.082]], "symbols": ["Ge", "Si", "Ge", "Ge", "Ge", "Ge", "Si", "Ge", "Si", "Si", "Si", "Ge", "Si", "Ge", "Ge", "Ge", "Ge", "Si", "Si", "Si", "Ge", "Ge", "Ge", "Si", "Si", "Si", "Ge", "Si", "Si", "Ge", "Si", "Si"], "positions_A": [[0.0, 0.0, 0.693], [1.959, 0.0, 2.078], [1.959, 1.959, 3.463], [0.0, 1.959, 4.848], [0.0, 0.0, 6.234], [1.959, 0.0, 7.619], [1.959, 1.959, 9.004], [0.0, 1.959, 10.389], [0.0, 3.918, 0.693], [1.959, 3.918, 2.078], [1.959, 5.877, 3.463], [0.0, 5.877, 4.848], [0.0, 3.918, 6.234], [1.959, 3.918, 7.619], [1.959, 5.877, 9.004], [0.0, 5.877, 10.389], [3.918, 0.0, 0.693], [5.877, 0.0, 2.078], [5.877, 1.959, 3.463], [3.918, 1.959, 4.848], [3.918, 0.0, 6.234], [5.877, 0.0, 7.619], [5.877, 1.959, 9.004], [3.918, 1.959, 10.389], [3.918, 3.918, 0.693], [5.877, 3.918, 2.078], [5.877, 5.877, 3.463], [3.918, 5.877, 4.848], [3.918, 3.918, 6.234], [5.877, 3.918, 7.619], [5.877, 5.877, 9.004], [3.918, 5.877, 10.389]]}, "structure_after_relaxing": {"cell_A": [[7.836, 0.0, 0.0], [0.0, 7.836, 0.0], [0.0, 0.0, 11.053]], "symbols": ["Ge", "Si", "Ge", "Ge", "Ge", "Ge", "Si", "Ge", "Si", "Si", "Si", "Ge", "Si", "Ge", "Ge", "Ge", "Ge", "Si", "Si", "Si", "Ge", "Ge", "Ge", "Si", "Si", "Si", "Ge", "Si", "Si", "Ge", "Si", "Si"], "positions_A": [[0.0, -0.0, 0.748], [1.976, -0.028, 2.099], [1.989, 1.974, 3.428], [-0.031, 1.99, 4.814], [-0.0, 0.0, 6.221], [1.977, 0.031, 7.628], [1.989, 1.977, 9.006], [0.031, 1.989, 10.385], [0.0, 3.918, 0.743], [1.973, 3.946, 2.046], [1.99, 5.862, 3.428], [0.031, 5.846, 4.814], [-0.0, 3.918, 6.218], [1.974, 3.888, 7.569], [1.989, 5.86, 9.006], [-0.031, 5.847, 10.385], [3.918, 0.0, 0.689], [5.86, 0.028, 2.099], [5.847, 1.974, 3.428], [3.946, 1.989, 4.813], [3.918, -0.0, 6.162], [5.859, -0.031, 7.628], [5.848, 1.976, 9.006], [3.89, 1.989, 10.383], [3.918, 3.918, 0.689], [5.863, 3.89, 2.046], [5.847, 5.862, 3.428], [3.89, 5.847, 4.813], [3.918, 3.918, 6.164], [5.862, 3.948, 7.569], [5.847, 5.859, 9.006], [3.946, 5.847, 10.383]]}}, "second_layer": {"material": "Si0.78125Ge0.21875", "cell": "one special quasirandom structure of 32 atoms", "unstrained_a_by_Vegards_law_A": 5.48, "mean_strain_in_plane_percent": 1.11, "strain_along_growth_axis_percent": -1.04, "mean_tensile_stress_in_plane_GPa": 2.1, "mean_bond_lengths_A": {"Ge–Ge": 2.443, "Si–Ge": 2.401, "Si–Si": 2.368}, "band_gap_eV": {"HSE06": 0.883, "HSE06 with spin–orbit coupling": 0.87}, "HSE06_valleys_above_conduction_edge_eV": {"Δ": [0.2, 0.21, 0.0], "X": [0.31, 0.3, 0.12], "L": [0.84, 0.84, 0.84, 0.85], "Γ": [2.16]}, "splitting_of_top_two_valence_bands_from_its_parents_under_this_strain_eV": 0.12, "small_cells_own_highest_level_above_the_valence_edge_eV": 0.004, "structure_before_relaxing": {"cell_A": [[7.836, 0.0, 0.0], [0.0, 7.836, 0.0], [0.0, 0.0, 10.847]], "symbols": ["Si", "Si", "Si", "Si", "Si", "Si", "Si", "Si", "Si", "Si", "Ge", "Si", "Si", "Si", "Ge", "Si", "Si", "Si", "Si", "Si", "Si", "Si", "Si", "Ge", "Ge", "Si", "Si", "Si", "Ge", "Ge", "Ge", "Si"], "positions_A": [[0.0, 0.0, 0.678], [1.959, 0.0, 2.034], [1.959, 1.959, 3.39], [0.0, 1.959, 4.745], [0.0, 0.0, 6.101], [1.959, 0.0, 7.457], [1.959, 1.959, 8.813], [0.0, 1.959, 10.169], [0.0, 3.918, 0.678], [1.959, 3.918, 2.034], [1.959, 5.877, 3.39], [0.0, 5.877, 4.745], [0.0, 3.918, 6.101], [1.959, 3.918, 7.457], [1.959, 5.877, 8.813], [0.0, 5.877, 10.169], [3.918, 0.0, 0.678], [5.877, 0.0, 2.034], [5.877, 1.959, 3.39], [3.918, 1.959, 4.745], [3.918, 0.0, 6.101], [5.877, 0.0, 7.457], [5.877, 1.959, 8.813], [3.918, 1.959, 10.169], [3.918, 3.918, 0.678], [5.877, 3.918, 2.034], [5.877, 5.877, 3.39], [3.918, 5.877, 4.745], [3.918, 3.918, 6.101], [5.877, 3.918, 7.457], [5.877, 5.877, 8.813], [3.918, 5.877, 10.169]]}, "structure_after_relaxing": {"cell_A": [[7.836, 0.0, 0.0], [0.0, 7.836, 0.0], [0.0, 0.0, 10.847]], "symbols": ["Si", "Si", "Si", "Si", "Si", "Si", "Si", "Si", "Si", "Si", "Ge", "Si", "Si", "Si", "Ge", "Si", "Si", "Si", "Si", "Si", "Si", "Si", "Si", "Ge", "Ge", "Si", "Si", "Si", "Ge", "Ge", "Ge", "Si"], "positions_A": [[0.001, 0.008, 0.688], [1.952, 0.024, 2.019], [1.953, 1.948, 3.383], [0.004, 1.952, 4.734], [-0.003, 0.007, 6.091], [1.951, 0.021, 7.426], [1.926, 1.952, 8.79], [-0.001, 1.95, 10.173], [-0.003, 3.908, 0.684], [1.933, 3.894, 2.043], [1.949, 5.888, 3.39], [-0.02, 5.885, 4.766], [0.021, 3.912, 6.072], [1.931, 3.898, 7.452], [1.951, 5.885, 8.813], [0.004, 5.884, 10.219], [3.917, -0.014, 0.707], [5.885, -0.0, 2.039], [5.884, 1.952, 3.389], [3.916, 1.932, 4.709], [3.921, 0.012, 6.095], [5.886, 0.026, 7.433], [5.908, 1.927, 8.812], [3.918, 1.93, 10.145], [3.922, 3.932, 0.703], [5.905, 3.917, 2.064], [5.888, 5.883, 3.397], [3.939, 5.904, 4.742], [3.896, 3.908, 6.076], [5.906, 3.893, 7.459], [5.884, 5.911, 8.837], [3.913, 5.905, 10.194]]}}, "superlattice_before_relaxing": {"cell_A": [[7.836, 0.0, 0.0], [0.0, 7.836, 0.0], [0.0, 0.0, 32.849]], "symbols": ["Ge", "Si", "Ge", "Ge", "Ge", "Ge", "Si", "Ge", "Si", "Si", "Si", "Ge", "Si", "Ge", "Ge", "Ge", "Ge", "Si", "Si", "Si", "Ge", "Ge", "Ge", "Si", "Si", "Si", "Ge", "Si", "Si", "Ge", "Si", "Si", "Ge", "Si", "Ge", "Ge", "Si", "Si", "Si", "Ge", "Ge", "Si", "Si", "Si", "Si", "Si", "Ge", "Si", "Si", "Si", "Si", "Si", "Si", "Si", "Si", "Si", "Si", "Si", "Ge", "Si", "Si", "Si", "Ge", "Si", "Si", "Si", "Si", "Si", "Si", "Si", "Si", "Ge", "Ge", "Si", "Si", "Si", "Ge", "Ge", "Ge", "Si", "Si", "Si", "Si", "Si", "Si", "Si", "Ge", "Si", "Si", "Si", "Si", "Si", "Ge", "Si", "Si", "Si"], "positions_A": [[0.0, 7.836, 0.748], [1.976, 7.808, 2.099], [1.989, 1.974, 3.428], [7.806, 1.99, 4.814], [7.836, 0.0, 6.221], [1.977, 0.031, 7.628], [1.989, 1.977, 9.006], [0.031, 1.989, 10.385], [0.0, 3.918, 0.743], [1.973, 3.946, 2.046], [1.99, 5.862, 3.428], [0.031, 5.846, 4.814], [0.0, 3.918, 6.218], [1.974, 3.888, 7.569], [1.989, 5.86, 9.006], [7.805, 5.847, 10.385], [3.918, 0.0, 0.689], [5.86, 0.028, 2.099], [5.847, 1.974, 3.428], [3.946, 1.989, 4.813], [3.918, 0.0, 6.162], [5.859, 7.806, 7.628], [5.848, 1.976, 9.006], [3.89, 1.989, 10.383], [3.918, 3.918, 0.689], [5.863, 3.89, 2.046], [5.847, 5.862, 3.428], [3.89, 5.847, 4.813], [3.918, 3.918, 6.164], [5.862, 3.948, 7.569], [5.847, 5.859, 9.006], [3.946, 5.847, 10.383], [0.0, 7.836, 11.801], [1.976, 7.808, 13.152], [1.989, 1.974, 14.48], [7.806, 1.99, 15.867], [0.0, 3.918, 11.795], [1.973, 3.946, 13.099], [1.99, 5.862, 14.481], [0.031, 5.846, 15.867], [3.918, 0.0, 11.742], [5.86, 0.028, 13.152], [5.847, 1.974, 14.481], [3.946, 1.989, 15.866], [3.918, 3.918, 11.742], [5.863, 3.89, 13.099], [5.847, 5.862, 14.48], [3.89, 5.847, 15.866], [0.001, 0.008, 17.267], [1.952, 0.024, 18.598], [1.953, 1.948, 19.962], [0.004, 1.952, 21.313], [7.834, 0.007, 22.67], [1.951, 0.021, 24.006], [1.926, 1.952, 25.369], [7.836, 1.95, 26.752], [7.833, 3.908, 17.263], [1.933, 3.894, 18.623], [1.949, 5.888, 19.969], [7.816, 5.885, 21.345], [0.021, 3.912, 22.651], [1.931, 3.898, 24.031], [1.951, 5.885, 25.393], [0.004, 5.884, 26.798], [3.917, 7.823, 17.286], [5.885, 7.836, 18.618], [5.884, 1.952, 19.968], [3.916, 1.932, 21.288], [3.921, 0.012, 22.674], [5.886, 0.026, 24.012], [5.908, 1.927, 25.391], [3.918, 1.93, 26.724], [3.922, 3.932, 17.282], [5.905, 3.917, 18.643], [5.888, 5.883, 19.976], [3.939, 5.904, 21.321], [3.896, 3.908, 22.655], [5.906, 3.893, 24.038], [5.884, 5.911, 25.416], [3.913, 5.905, 26.773], [0.001, 0.008, 28.114], [1.952, 0.024, 29.444], [1.953, 1.948, 30.808], [0.004, 1.952, 32.16], [7.833, 3.908, 28.11], [1.933, 3.894, 29.469], [1.949, 5.888, 30.816], [7.816, 5.885, 32.192], [3.917, 7.823, 28.132], [5.885, 7.836, 29.465], [5.884, 1.952, 30.814], [3.916, 1.932, 32.135], [3.922, 3.932, 28.128], [5.905, 3.917, 29.49], [5.888, 5.883, 30.823], [3.939, 5.904, 32.167]]}, "superlattice_after_relaxing": {"cell_A": [[7.836, 0.0, 0.0], [0.0, 7.836, 0.0], [0.0, 0.0, 32.849]], "symbols": ["Ge", "Si", "Ge", "Ge", "Ge", "Ge", "Si", "Ge", "Si", "Si", "Si", "Ge", "Si", "Ge", "Ge", "Ge", "Ge", "Si", "Si", "Si", "Ge", "Ge", "Ge", "Si", "Si", "Si", "Ge", "Si", "Si", "Ge", "Si", "Si", "Ge", "Si", "Ge", "Ge", "Si", "Si", "Si", "Ge", "Ge", "Si", "Si", "Si", "Si", "Si", "Ge", "Si", "Si", "Si", "Si", "Si", "Si", "Si", "Si", "Si", "Si", "Si", "Ge", "Si", "Si", "Si", "Ge", "Si", "Si", "Si", "Si", "Si", "Si", "Si", "Si", "Ge", "Ge", "Si", "Si", "Si", "Ge", "Ge", "Ge", "Si", "Si", "Si", "Si", "Si", "Si", "Si", "Ge", "Si", "Si", "Si", "Si", "Si", "Ge", "Si", "Si", "Si"], "positions_A": [[-0.005, 7.841, 0.716], [1.97, 7.814, 2.078], [1.985, 1.975, 3.412], [7.805, 1.991, 4.807], [7.837, -0.001, 6.215], [1.978, 0.031, 7.628], [1.991, 1.979, 9.009], [0.033, 1.995, 10.392], [-0.006, 3.912, 0.692], [1.967, 3.94, 2.016], [1.986, 5.86, 3.401], [0.034, 5.845, 4.803], [0.001, 3.919, 6.211], [1.976, 3.887, 7.565], [1.99, 5.858, 9.009], [7.805, 5.842, 10.392], [3.923, 0.003, 0.683], [5.866, 0.028, 2.089], [5.85, 1.975, 3.415], [3.945, 1.99, 4.797], [3.917, -0.001, 6.15], [5.858, 7.805, 7.626], [5.847, 1.978, 9.009], [3.89, 1.992, 10.393], [3.924, 3.914, 0.672], [5.869, 3.889, 2.027], [5.851, 5.86, 3.414], [3.888, 5.845, 4.792], [3.917, 3.919, 6.152], [5.861, 3.95, 7.564], [5.845, 5.857, 9.01], [3.945, 5.844, 10.392], [0.001, 7.836, 11.801], [1.972, 7.806, 13.157], [1.988, 1.963, 14.498], [7.804, 1.966, 15.891], [0.001, 3.919, 11.816], [1.976, 3.948, 13.128], [1.988, 5.873, 14.507], [0.024, 5.87, 15.898], [3.917, -0.001, 11.749], [5.865, 0.028, 13.152], [5.849, 1.964, 14.494], [3.948, 1.94, 15.879], [3.917, 3.919, 11.761], [5.861, 3.89, 13.122], [5.849, 5.873, 14.494], [3.898, 5.897, 15.886], [-0.007, 0.003, 17.266], [1.961, 0.03, 18.57], [1.957, 1.944, 19.954], [0.003, 1.95, 21.302], [7.834, 0.007, 22.662], [1.949, 0.022, 24.003], [1.924, 1.949, 25.37], [7.837, 1.945, 26.757], [7.832, 3.915, 17.292], [1.944, 3.89, 18.618], [1.959, 5.894, 19.952], [7.819, 5.887, 21.33], [0.022, 3.913, 22.641], [1.928, 3.897, 24.031], [1.949, 5.888, 25.396], [0.004, 5.889, 26.808], [3.926, 7.84, 17.236], [5.876, 7.83, 18.606], [5.881, 1.95, 19.957], [3.917, 1.929, 21.285], [3.921, 0.013, 22.675], [5.887, 0.025, 24.009], [5.91, 1.924, 25.394], [3.916, 1.926, 26.727], [3.924, 3.915, 17.252], [5.894, 3.925, 18.643], [5.879, 5.887, 19.975], [3.936, 5.908, 21.323], [3.894, 3.907, 22.654], [5.909, 3.893, 24.038], [5.885, 5.915, 25.42], [3.912, 5.907, 26.781], [0.003, 0.01, 28.135], [1.954, 0.023, 29.475], [1.952, 1.964, 30.826], [0.003, 1.977, 32.177], [7.833, 3.905, 28.106], [1.927, 3.893, 29.467], [1.945, 5.87, 30.835], [7.804, 5.858, 32.204], [3.914, 7.823, 28.148], [5.882, 7.839, 29.484], [5.883, 1.962, 30.831], [3.915, 1.984, 32.156], [3.921, 3.931, 28.132], [5.909, 3.913, 29.487], [5.889, 5.872, 30.822], [3.949, 5.851, 32.172]]}, "run_times": ["r²SCAN+rVV10 relaxation of a strained layer in VASP, 2 runs (32 atoms): 848 to 937 s each on 16 vCPUs (AMD EPYC).", "r²SCAN and HSE06 levels of a strained layer in VASP, 2 runs (32 atoms): 923 to 970 s each on 16 vCPUs (AMD EPYC).", "r²SCAN levels of a strained layer, without and with spin–orbit coupling, in VASP, 2 runs (32 atoms): 322 to 814 s each on 16 vCPUs (AMD EPYC, Intel Xeon).", "r²SCAN relaxation of the superlattice in VASP (96 atoms): 1,933 s on 60 vCPUs (AMD EPYC)."]}